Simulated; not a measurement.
{"formula": "La2FePd3As4", "space_group": "P-4m2", "property": "relaxed structure and formation energy", "method": {"name": "r²SCAN", "program": "dft", "known_error": "On magnetic metals in our tests, it missed measured formation enthalpies by 0.08 eV per atom and volumes by 2% on average. Its competing phases and elements may have used any of our builds. Put on one zero, their energies agreed within 0.13 meV per atom in nine of ten, but about one magnetic run in fifty ended in another state."}, "notes": ["A learned potential took the relaxation's first steps, and DFT finished it. No distortion of lower symmetry was looked for, except any that an order of spins or orbitals brings, so the crystal may be unstable against one.", "The hull is built from a list of measured and predicted phases of these elements, in the same method. Most of those were relaxed by a learned potential and then loosely by DFT, which in a few left the potential's cell as it was.", "In our tests the cohesive energies of 22 transition metals missed by 0.4 eV per atom on average, and a compound carries its elements' errors in proportion.", "The states at the Fermi level are averaged over about 0.1 eV.", "A label such as Pd1 counts that element's sites, in the structure's order.", "Our list of phases has no other structure of this formula, so none was compared.", "r²SCAN puts the magnetic metals Cr, Fe and Co too low in energy beside many of their compounds, so one that has been made can seem unstable, most of all where that element is among its competing phases. In our tests, the formation energies of CoSb, Co₂P, Zr₂Co, HfCo₂, FeGe, FeSi and Cr₃Si lay about 0.1 to 0.2 eV per atom above measured ones, but those of Pt's alloys with Cr or Fe (CrPt₃, FePt, FePt₃ and Fe₃Pt) lay about as far below.", "r²SCAN can give a metal moments that are too large, or that the real one lacks, and can choose the wrong order."], "values": {"formation_energy_eV_per_atom": -0.909, "energy_above_hull_meV_per_atom": 47, "cohesive_energy_eV_per_atom": 4.54, "band_gap_eV": 0.0, "states_at_fermi_level_per_eV_per_atom": 0.49, "unenhanced_sommerfeld_coefficient_mJ_per_K2_per_mol_of_atoms": 1.16, "density_g_per_cm3": 8.13, "volume_Å3_per_atom": 19.46, "magnetic_order": "antiferromagnetic", "kind_of_order_is_decided_in_this_method": true, "net_moment_μB_per_formula_unit": 0.0, "dimensions_of_bonding": 3, "is_polar": false, "nearest_neighbours_Å": {"Pd–As": 2.51, "Fe–As": 2.55, "La–As": 3.29}, "neighbours": {"La": "8 As (4 at 3.29 and 4 at 3.37 Å), 6 Pd (4 at 3.36 and 2 at 3.37 Å) and 2 Fe at 3.37 Å [1 more As at 3.81 Å]", "Fe": "4 As at 2.55 Å, 4 Pd at 3.12 Å and 4 La at 3.37 Å [FeAs₄ tetrahedron, angles 104 to 120°]", "Pd1": "4 As at 2.55 Å, 4 Fe at 3.12 Å and 4 La at 3.37 Å [PdAs₄ tetrahedron, angles 104 to 120°]", "Pd2": "5 As (1 at 2.51 and 4 at 2.52 Å) and 4 La at 3.36 Å [distorted PdAs₅ square pyramid]", "As1 and As2": "4 Pd at 2.52 Å and 4 La at 3.29 Å", "As3": "3 Pd (1 at 2.51 and 2 at 2.55 Å), 2 Fe at 2.55 Å and 4 La at 3.37 Å"}, "shortest_distances_of_other_pairs_Å": {"Pd–Pd": 3.95}, "lowest_mixture_of_other_formulas": [{"formula": "LaPd2As2", "space_group": "P4/nmm", "share_of_atoms": 0.679, "formation_energy_eV_per_atom": -1.013, "structure_is_by_analogy": true}, {"formula": "LaAs", "space_group": "Fm-3m", "share_of_atoms": 0.129, "formation_energy_eV_per_atom": -1.838, "structure_is_from": "the Materials Project"}, {"formula": "Fe14As", "space_group": "P-1", "share_of_atoms": 0.107, "formation_energy_eV_per_atom": -0.029, "structure_is_from": "our own calculations"}, {"formula": "PdAs2", "space_group": "Pa-3", "share_of_atoms": 0.086, "formation_energy_eV_per_atom": -0.345, "structure_is_from": "the Materials Project"}], "energy_above_that_mixture_meV_per_atom": 47}, "structure": {"cell": {"a": 4.417, "c": 9.976}, "sites": [["La", "2g", 0, 0.5, 0.255], ["Fe", "1a", 0, 0, 0], ["Pd", "1b", 0.5, 0.5, 0], ["Pd", "2g", 0, 0.5, 0.621], ["As", "1c", 0.5, 0.5, 0.5], ["As", "1d", 0, 0, 0.5], ["As", "2g", 0, 0.5, 0.8731]], "relaxed_in": "r²SCAN", "before_relaxation": {"source": "a calculated one from the Alexandria database", "space_group": "P-4m2", "cell": {"a": 4.416, "c": 10.031}, "sites": [["La", "2g", 0, 0.5, 0.2506], ["Fe", "1a", 0, 0, 0], ["Pd", "1b", 0.5, 0.5, 0], ["Pd", "2g", 0, 0.5, 0.6241], ["As", "1c", 0.5, 0.5, 0.5], ["As", "1d", 0, 0, 0.5], ["As", "2g", 0, 0.5, 0.8749]]}}, "notes_on_the_results": {"notes": ["Through its 8 As, La shares faces with 4 La and 5 Pd, edges with 4 La, 2 Fe and 2 Pd, and corners with 4 La, 4 Fe and 8 Pd. Through its 4 As, Fe shares edges with 4 La and 4 Pd, and corners with 8 La, 4 Fe (Fe–As–Fe 120°) and 4 Pd. Through its 4 As, Pd1 shares edges with 4 La and 4 Fe, and corners with 8 La and 8 Pd (Pd–As–Pd 120°). Through its 5 As, Pd2 shares faces with 5 La, edges with 4 Pd, and corners with 4 La, 2 Fe and 6 Pd (Pd–As–Pd 120 to 123°).", "The formation energy is relative to double hcp La, ferromagnetic bcc Fe, fcc Pd (ferromagnetic in r²SCAN, unlike the real metal; the moments lower that metal by about 10 meV per Pd atom) and black As (not its usual form)."]}, "run_times": {"relaxation_and_ground_state": ["The learned potential PET-OMat, first guess at the structure, which DFT may not use (10 atoms): 8 s on 4 vCPUs (AMD EPYC).", "r²SCAN single point, 3 runs (10 atoms, spin-polarised): from 41 s (64 k-points) to 2.0 min (200 k-points, light settings) on 4 vCPUs, summing to 4.0 min.", "r²SCAN relaxation, 3 runs (spin-polarised, 5 steps): from 18 s (10 atoms, 196 k-points) to 68 s (20 atoms, 112 k-points) on 16 vCPUs (AMD EPYC), summing to 2.2 min.", "r²SCAN single point, 3 runs (10 atoms, light settings): from 13 s (192 k-points) to 45 s (256 k-points, spin-polarised) on 4 vCPUs (Intel Xeon), summing to 91 s.", "r²SCAN single point, 8 runs (spin-polarised): from 15 s (20 atoms, 100 k-points, light settings) to 60 s (40 atoms, 49 k-points, light settings) on 16 vCPUs, summing to 4.0 min.", "r²SCAN single point with band energies (20 atoms, 243 k-points, bands at 65 k-points, spin-polarised): 70 s on 16 vCPUs (AMD EPYC).", "Together these used 2.4 vCPU-hours."]}}